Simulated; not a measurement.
{"formula": "KCl", "space_group": "Fm-3m", "property": "a first look at the mean thermal expansion and, from orthorhombic up, each axis's", "method": {"name": "quasi-harmonic phonons in a learned potential, starting from the crystal as relaxed in r²SCAN+rVV10", "program": "the learned potential PET-OMat", "settings": {"potential": "PET-OMat"}, "run_in": "PET-OMat", "by_quantity": ["bulk modulus: PET-OMat, Reuss's bound at 300 K, on a structure that the potential relaxed and DFT didn't", "Grüneisen parameter, linear thermal expansion: PET-OMat, quasi-harmonic to first order, on a structure that the potential relaxed and DFT didn't, at 300 K", "heat capacity: PET-OMat, quasi-harmonic to first order, at constant pressure, on a structure that the potential relaxed and DFT didn't, at 300 K"], "in_general": "The potential, not DFT, relaxes the crystal, whose phonons are calculated with it pulled and pushed. Grüneisen's relation gives the expansion, at the volume of 0 K. A potential's phonons can change erratically with strain. Which axis expands most is often wrong. The potential gives the forces and stresses. Our own scripts relax the crystal and take its compliance and force constants by finite differences, phonopy interpolates those, and the scripts sum over the modes.", "caveats": ["This first-order formula was chosen here over the full quasi-harmonic one because it matched measured expansions better, and this crystal may have been among those compared."]}, "notes": ["Thermal expansion, quasi-harmonic to first order, in the learned potential PET-OMat, which learned PBE. The potential itself relaxed the crystal, to 32.56 Å³ per atom, and every value here is for that structure, which DFT didn't relax. The phonons are on a dense mesh, with the crystal pulled and pushed a little. It leaves out electrons, spins, defects, melting and other changes of phase, and any anharmonicity beyond the modes' shift with strain."], "values": {"mean_linear_thermal_expansion_at_300_K_by_a_learned_potential_in_10⁻⁶/K": 43.6, "mean_linear_thermal_expansion_from_300_to_1000_K_by_a_learned_potential_in_10⁻⁶/K": null, "mean_Grüneisen_parameter_at_300_K_by_a_learned_potential": 1.61, "thermal_pressure_coefficient_at_300_K_by_a_learned_potential_in_MPa/K": 1.98, "Reuss_bulk_modulus_at_300_K_by_a_learned_potential_in_GPa": "13.1 (and 15.9 at 0 K without vibrations)", "heat_capacity_at_constant_pressure_at_300_K_by_a_learned_potential_in_J/(K·mol_of_atoms)": 25.9, "thermal_expansion_along_a_at_300_K_by_a_learned_potential_in_10⁻⁶/K": 43.6, "thermal_expansion_along_b_at_300_K_by_a_learned_potential_in_10⁻⁶/K": 43.6, "thermal_expansion_along_c_at_300_K_by_a_learned_potential_in_10⁻⁶/K": 43.6}, "structure": {"cell": {"a": 6.234}, "sites": [["K", "4a", 0, 0, 0], ["Cl", "4b", 0.5, 0.5, 0.5]], "relaxed_in": "r²SCAN+rVV10", "starting_structure": "a measured one from the Crystallography Open Database"}, "notes_on_the_results": {"notes": ["At 300 K the mean linear coefficient is 43.6 × 10⁻⁶/K. The mean coefficient is 35.9 at 100 K, 42.2 at 200 K and 44.0 at 400 K. By 500 K its mean length has changed by over 1.7%, beyond which this first-order theory isn't trusted. At face value, and if the crystal stays solid, it gives an average of 44.3 from 300 to 1000 K, which isn't counted as a result. The modes and the stiffness are kept as at 0 K, so a real crystal's coefficient usually rises further when hot.", "At 300 K the coefficient is the mean Grüneisen parameter, 1.61, times the heat capacity, 1.23 J/(K cm³), over three times the bulk modulus, 15.2 GPa by Reuss's bound, all at the volume that zero-point motion gives at 0 K. The first two multiply to the thermal pressure coefficient, by which the pressure rises at fixed volume: 1.98 MPa/K.", "The lowest third of the modes, at 68 cm⁻¹ on average and with 61% of their kinetic energy on K, have a Grüneisen parameter of 0.90, and add 8.3 × 10⁻⁶/K to the mean coefficient. For the middle third (108 cm⁻¹, 54% on Cl) those are 1.89 and 17.1, and for the highest (136 cm⁻¹, 57% on Cl) 2.05 and 18.2.", "Zero-point motion changes the static crystal's volume by +1.07%, and warming to 300 K by a further +3.09%. That takes the bulk modulus from the static crystal's 15.9 GPa to 13.1. The heat capacity at 300 K is 24.4 J/(K·mol of atoms) at constant volume, and 25.9 at constant pressure."]}, "run_times": {"this_calculation": ["The learned potential PET-OMat, relaxation (2 atoms): 12 s on 4 vCPUs (AMD EPYC).", "The learned potential PET-OMat, relaxation, and quasi-harmonic phonons in supercells (2-atom unit cell): 38 s on 4 vCPUs (AMD EPYC).", "Together these used 3.3 vCPU-minutes."]}}